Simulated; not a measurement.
{"formula": "Cu2SeS", "space_group": "I-42d", "property": "optical response and colour of a metal", "method": {"name": "r²SCAN", "program": "dft", "known_error": "In our tests on 21 metals, its reflectance near 633 nm missed the measured one by 4 percentage points in the median, but by 19 to 28 in copper, TiN and AuAl₂, and in an earlier test by 38 in VN."}, "notes": ["The spectrum is that of independent particles, without local fields or spin–orbit coupling. The free electrons' damping isn't calculated, but taken as 0.1 eV. The transitions between bands are smeared by 0.1 eV, and their lifetimes, which would smooth peaks and dips, are left out.", "A reflectance is a flat surface's at normal incidence, and the colour is that of its mirror reflection in daylight. They and ε are means over polarisations. The film is free-standing and has that mean ε, and the sunlight is AM1.5G. The sphere is far smaller than the wavelength, and a value for a range is a mean over photon energy. The dip is the lowest clear local minimum from 390 to 750 nm, and its place is only rough.", "r²SCAN puts the filled d bands of Cu too high, so any transitions from them begin too low, in a true metal by some tenths of an eV.", "The lowest plasmon is taken as the first energy at which ε₁ rises through zero with an ε₂ under 2, or under 5 if that zero is sharp. The strongest peak of energy loss can lie far higher."], "structure": {"cell": {"a": 5.293, "c": 10.639}, "sites": [["Cu", "8d", 0.272, 0.25, 0.125], ["Se", "4a", 0, 0, 0], ["S", "4b", 0, 0, 0.5]], "relaxed_in": "r²SCAN", "starting_structure": "a calculated one from the Alexandria database"}, "values": {"unscreened_plasma_energy_of_free_electrons_eV": 5.07, "least_unscreened_plasma_energy_over_polarisations_eV": 4.89, "polarisation_of_plasmon_and_onset": "along c", "lowest_plasmon_eV": 2.48, "interband_onset_eV": null, "width_of_clear_window_above_plasmon_eV": 0.06, "reflectance_percent": {"450 nm": 24, "550 nm": 80, "633 nm": 86, "650 nm": 87}, "permittivity_at_633_nm": {"ε1": -5.7, "ε2": 1.2}, "dip_in_reflectance": {"wavelength_nm": 490, "reflectance_percent": 7}, "interband_ε2": {"0.5 eV": 28, "0.75 eV": 18, "1 eV": 5.8, "1.25 eV": 3.0, "1.5 eV": 1.7, "2 eV": 0.86, "3 eV": 2.0, "5 eV": 1.3}, "plasmonic_quality_−ε1/ε2_at_633_nm": 4.5, "colour_CIELAB": {"L*": 88, "a*": -2, "b*": 59, "C*": 59}, "sunlight_absorbed_by_an_opaque_piece_percent": 25, "daylight_through_a_10_nm_film_percent": 87, "width_of_hyperbolic_range_eV": 0.0, "absorption_of_a_small_sphere_in_water_um2_per_um3": {"400 to 700 nm": 62, "700 to 1350 nm": 3.2}, "mean_interband_ε2_from_800_to_2500_nm": 11}, "ground_state": {"method": "r²SCAN", "program": "dft", "energy_above_hull_meV_per_atom": 18, "magnetic_order": "none"}, "notes_on_the_results": {"notes": ["The free electrons' plasma energy is 5.07 eV (4.9 across c and 5.4 along c). The plasmon is given for light polarised along c, where the crystal conducts best. With the transitions between bands, the lowest plasmon lies at 2.48 eV, where that polarisation's ε₁ rises through zero and ε₂, with the free electrons' part, is 0.67. By axis, the lowest plasmons are: 2.49 eV across c and 2.48 eV along c.", "Up to 8 eV, the mean ε₂ of the transitions between bands has local peaks of 3.1 at 2.8 eV, 1.4 at 4.2 eV and 12 at 6.2 eV. For light polarised along c, the ε₂ of the transitions between bands is already over 1 at 0.3 eV, the lowest energy that is looked at, so no onset is given. But it falls under 1 higher up. Counting only energies below 5 eV, it stays there longest from 1.78 eV, and that stretch ends at 2.54 eV. It stays under 1 from the plasmon up to 2.54 eV, which is a clear window of 0.06 eV, less than the transitions are smeared by.", "Between 0.5 and 5 eV, a small sphere of it in water absorbs with its most prominent peak at 2.17 eV, where its cross-section for each volume is 284 μm² per μm³ and ε is −3.5 + 0.81i. The sphere's plasmon needs ε₁ near −3.5 and a small ε₂.", "From 6.31 eV to 6.58 eV, ε₁ is negative for one polarisation and positive for another. But to count as hyperbolic it has to be larger in size than ε₂ in both, and no such range is 0.05 eV wide. Within that stretch it comes nearest at 6.35 eV, where ε is 0.36 + 9.1i across c and −0.34 + 9.2i along c."]}, "run_times": {"this_property": ["r²SCAN single point with independent-particle optics (8 atoms, 392 k-points, 196-point k-mesh for the optics, 106 bands, k·p interpolation between the k-points): 62 s on 4 vCPUs (AMD EPYC)."]}}